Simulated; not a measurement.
{"material": "amorphous Sm₀.₆Lu₀.₄O₁.₀₉N₀.₂₇ on 4H-SiC", "family": "amorphous insulators on GaN and silicon carbide", "design": {"channel": "4H-SiC", "host": "Sm", "guest": "Lu", "share": 0.4, "nitrogen": 0.2}, "what": "one periodic stack of amorphous Sm₀.₆Lu₀.₄O₁.₀₉N₀.₂₇ and 4H-SiC(0001), with two interfaces", "formula": "Lu16Sm24C120H24N14O51Si120", "method": "Quenched from the melt with the learned potential PET-MAD, and partly relaxed in r²SCAN (our DFT code) with the channel's inner planes held. The barriers use this stack's line-up, HSE06 edges for the channel, and dielectric-dependent PBE0 edges for the vibrating glass. The channel is two mirrored halves, whose backs are capped with hydrogen and face each other across a gap.", "check_against_measurements": {"summary": "Barriers for holes were compared with 18 photoemission values from three groups, mostly of simple oxides on GaN. A change of insulator within one group's values was 0.63 eV off, against 1.03 eV for predicting no change, but among the metal oxides alone it was hardly better than predicting no change. Barriers for electrons failed the same check (1.6 eV off, no better than no change), and oxynitrides, the interface's own dipole and the other properties are unchecked.", "properties": {"barrier for holes": {"bar": "missed, with an error in a change of 0.63 eV, where 0.5 was allowed and predicting no change gives 1.03", "least_change_taken_as_resolved": "0.65 eV"}}, "failed": {"barrier for electrons": "an error in a change of 1.63 eV, against a bar of 0.50 and 1.60 for predicting no change"}}, "known_limit": "Against 12 measured cases on GaN and SiC, ten of this method's conduction edges were within about 0.8 eV, as often high as low. MgO's was about 3 eV too low, and that of an oxide of Al and Ti 1.5 eV too high. So a change in the barrier for electrons between insulators was no better than predicting none. Where our DFT code holds a lanthanide's 4f shell in the core, it uses pslibrary's PAW files with an added f projector. That projector was set by agreement with VASP, so a repeat in VASP isn't wholly independent.", "caveats": ["The learned potential treated Sm as Y. DFT has Sm with its 4f shell in the core, so the edges leave out any 4f levels.", "By our own rule, a cell is partly crystallised if its cations' strongest Bragg peak is over half a perfect crystal's. Glassy ones have 0.15 to 0.4 of it, and some lie between.", "The hybrid's gaps of these glasses can miss those of real films by about 2 eV either way. Silica's is 9.9 eV against a measured 8.9 (Afanas'ev and Stesmans, 2000), and MgO's barriers on GaN are 2.3 eV for holes and 0.1 for electrons, against a measured 1.2 and 2.8 (Supardan and colleagues, 2019)."], "quench_ps": 14.1, "partly_crystallised": false, "strongest_bragg_peak_of_the_cations": 0.343, "barriers_ev": {"electrons": 0.017, "holes": 0.506}, "r2scan_gap_at_one_k_point_ev": 1.278, "largest_force_left_ev_angstrom": 0.236, "structure_from_learned_potential": {"lattice_angstrom": [[9.228, 5.328, 0.0], [-9.228, 5.328, 0.0], [0.0, 0.0, 47.509]], "sites_fractional": [["Si", 0.0071, 0.5022, 0.5779], ["Si", 0.1631, 0.8365, 0.5767], ["Si", 0.9998, 0.0065, 0.5775], ["Si", 0.1744, 0.3376, 0.578], ["Si", 0.3354, 0.6724, 0.5776], ["Si", 0.3324, 0.1673, 0.5739], ["Si", 0.5006, 0.5047, 0.5763], ["Si", 0.6691, 0.8407, 0.5778], ["Si", 0.5004, 0.0062, 0.5798], ["Si", 0.6586, 0.3315, 0.5783], ["Si", 0.8348, 0.6709, 0.5771], ["Si", 0.8365, 0.1777, 0.5793], ["C", 0.1679, 0.6708, 0.564], ["C", 0.3325, 0.0007, 0.5635], ["C", 0.1669, 0.1699, 0.5633], ["C", 0.3348, 0.5051, 0.5636], ["C", 0.5013, 0.8383, 0.5643], ["C", 0.4988, 0.3368, 0.563], ["C", 0.6687, 0.6713, 0.5641], ["C", 0.8342, 0.0072, 0.5643], ["C", 0.6661, 0.1708, 0.5644], ["C", 0.8338, 0.5002, 0.5656], ["C", 0.9981, 0.8374, 0.5634], ["C", 0.007, 0.3379, 0.5641], ["Si", 0.1669, 0.6671, 0.5242], ["Si", 0.3335, 0.9999, 0.5239], ["Si", 0.1664, 0.1671, 0.5236], ["Si", 0.3331, 0.501, 0.524], ["Si", 0.5004, 0.8346, 0.5246], ["Si", 0.4999, 0.3335, 0.5235], ["Si", 0.6672, 0.6679, 0.5241], ["Si", 0.833, 0.0014, 0.5246], ["Si", 0.6666, 0.1671, 0.5247], ["Si", 0.8334, 0.4994, 0.5248], ["Si", 0.9993, 0.8339, 0.5239], ["Si", 0.0012, 0.334, 0.5244], ["C", 0.1667, 0.5, 0.5107], ["C", 0.3333, 0.8333, 0.5107], ["C", 0.1667, 1.0, 0.5107], ["C", 0.3333, 0.3333, 0.5107], ["C", 0.5, 0.6667, 0.5107], ["C", 0.5, 0.1667, 0.5107], ["C", 0.6667, 0.5, 0.5107], ["C", 0.8333, 0.8333, 0.5107], ["C", 0.6667, 1.0, 0.5107], ["C", 0.8333, 0.3333, 0.5107], ["C", 0.0, 0.6667, 0.5107], ["C", 0.0, 0.1667, 0.5107], ["Si", 0.1667, 0.5, 0.4708], ["Si", 0.3333, 0.8333, 0.4708], ["Si", 0.1667, 1.0, 0.4708], ["Si", 0.3333, 0.3333, 0.4708], ["Si", 0.5, 0.6667, 0.4708], ["Si", 0.5, 0.1667, 0.4708], ["Si", 0.6667, 0.5, 0.4708], ["Si", 0.8333, 0.8333, 0.4708], ["Si", 0.6667, 1.0, 0.4708], ["Si", 0.8333, 0.3333, 0.4708], ["Si", 0.0, 0.6667, 0.4708], ["Si", 0.0, 0.1667, 0.4708], ["C", 0.1667, 0.6667, 0.4576], ["C", 0.3333, 0.0, 0.4576], ["C", 0.1667, 0.1667, 0.4576], ["C", 0.3333, 0.5, 0.4576], ["C", 0.5, 0.8333, 0.4576], ["C", 0.5, 0.3333, 0.4576], ["C", 0.6667, 0.6667, 0.4576], ["C", 0.8333, 0.0, 0.4576], ["C", 0.6667, 0.1667, 0.4576], ["C", 0.8333, 0.5, 0.4576], ["C", 0.0, 0.8333, 0.4576], ["C", 0.0, 0.3333, 0.4576], ["Si", 0.1667, 0.6667, 0.4178], ["Si", 0.3333, 0.0, 0.4178], ["Si", 0.1667, 0.1667, 0.4178], ["Si", 0.3333, 0.5, 0.4178], ["Si", 0.5, 0.8333, 0.4178], ["Si", 0.5, 0.3333, 0.4178], ["Si", 0.6667, 0.6667, 0.4178], ["Si", 0.8333, 0.0, 0.4178], ["Si", 0.6667, 0.1667, 0.4178], ["Si", 0.8333, 0.5, 0.4178], ["Si", 0.0, 0.8333, 0.4178], ["Si", 0.0, 0.3333, 0.4178], ["C", 1.0, 0.5, 0.4047], ["C", 0.1667, 0.8333, 0.4047], ["C", 0.0, 0.0, 0.4047], ["C", 0.1667, 0.3333, 0.4047], ["C", 0.3333, 0.6667, 0.4047], ["C", 0.3333, 0.1667, 0.4047], ["C", 0.5, 0.5, 0.4047], ["C", 0.6667, 0.8333, 0.4047], ["C", 0.5, 1.0, 0.4047], ["C", 0.6667, 0.3333, 0.4047], ["C", 0.8333, 0.6667, 0.4047], ["C", 0.8333, 0.1667, 0.4047], ["Si", 1.0, 0.5, 0.3648], ["Si", 0.1667, 0.8333, 0.3648], ["Si", 0.0, 0.0, 0.3648], ["Si", 0.1667, 0.3333, 0.3648], ["Si", 0.3333, 0.6667, 0.3648], ["Si", 0.3333, 0.1667, 0.3648], ["Si", 0.5, 0.5, 0.3648], ["Si", 0.6667, 0.8333, 0.3648], ["Si", 0.5, 1.0, 0.3648], ["Si", 0.6667, 0.3333, 0.3648], ["Si", 0.8333, 0.6667, 0.3648], ["Si", 0.8333, 0.1667, 0.3648], ["C", 0.1667, 0.6667, 0.3516], ["C", 0.3333, 0.0, 0.3516], ["C", 0.1667, 0.1667, 0.3516], ["C", 0.3333, 0.5, 0.3516], ["C", 0.5, 0.8333, 0.3516], ["C", 0.5, 0.3333, 0.3516], ["C", 0.6667, 0.6667, 0.3516], ["C", 0.8333, 0.0, 0.3516], ["C", 0.6667, 0.1667, 0.3516], ["C", 0.8333, 0.5, 0.3516], ["C", 0.0, 0.8333, 0.3516], ["C", 0.0, 0.3333, 0.3516], ["H", 0.1667, 0.6667, 0.329], ["H", 0.3333, 0.0, 0.329], ["H", 0.1667, 0.1667, 0.329], ["H", 0.3333, 0.5, 0.329], ["H", 0.5, 0.8333, 0.329], ["H", 0.5, 0.3333, 0.329], ["H", 0.6667, 0.6667, 0.329], ["H", 0.8333, 0.0, 0.329], ["H", 0.6667, 0.1667, 0.329], ["H", 0.8333, 0.5, 0.329], ["H", 0.0, 0.8333, 0.329], ["H", 0.0, 0.3333, 0.329], ["Si", 0.002, 0.5069, 0.9992], ["Si", 0.167, 0.8374, 0.9996], ["Si", 0.0021, 0.0034, 0.9983], ["Si", 0.1685, 0.3351, 0.0002], ["Si", 0.3346, 0.6738, 0.0013], ["Si", 0.3335, 0.1698, 0.9995], ["Si", 0.4977, 0.5017, 0.9994], ["Si", 0.6628, 0.8346, 0.9966], ["Si", 0.4996, 0.0053, 0.0003], ["Si", 0.6682, 0.3398, 0.9986], ["Si", 0.8305, 0.6698, 0.0012], ["Si", 0.833, 0.1683, 0.0072], ["C", 0.166, 0.6699, 0.0137], ["C", 0.3334, 0.0037, 0.0132], ["C", 0.167, 0.1688, 0.0131], ["C", 0.332, 0.5032, 0.0132], ["C", 0.5022, 0.8397, 0.0131], ["C", 0.5006, 0.3356, 0.0128], ["C", 0.6639, 0.6702, 0.013], ["C", 0.8327, 0.0003, 0.012], ["C", 0.6672, 0.1717, 0.0132], ["C", 0.8344, 0.5029, 0.0128], ["C", 0.9994, 0.8369, 0.013], ["C", 0.0008, 0.3375, 0.0126], ["Si", 0.1663, 0.6675, 0.0531], ["Si", 0.3329, 0.0003, 0.0529], ["Si", 0.1673, 0.1668, 0.0528], ["Si", 0.3336, 0.5005, 0.0529], ["Si", 0.5005, 0.8342, 0.0528], ["Si", 0.5002, 0.334, 0.0526], ["Si", 0.6656, 0.6673, 0.0526], ["Si", 0.8329, 0.9987, 0.053], ["Si", 0.6661, 0.1675, 0.0537], ["Si", 0.8334, 0.5007, 0.0528], ["Si", 0.0003, 0.8343, 0.0527], ["Si", 0.0008, 0.3348, 0.0535], ["C", 0.1667, 0.5, 0.0661], ["C", 0.3333, 0.8333, 0.0661], ["C", 0.1667, 1.0, 0.0661], ["C", 0.3333, 0.3333, 0.0661], ["C", 0.5, 0.6667, 0.0661], ["C", 0.5, 0.1667, 0.0661], ["C", 0.6667, 0.5, 0.0661], ["C", 0.8333, 0.8333, 0.0661], ["C", 0.6667, 1.0, 0.0661], ["C", 0.8333, 0.3333, 0.0661], ["C", 0.0, 0.6667, 0.0661], ["C", 0.0, 0.1667, 0.0661], ["Si", 0.1667, 0.5, 0.106], ["Si", 0.3333, 0.8333, 0.106], ["Si", 0.1667, 1.0, 0.106], ["Si", 0.3333, 0.3333, 0.106], ["Si", 0.5, 0.6667, 0.106], ["Si", 0.5, 0.1667, 0.106], ["Si", 0.6667, 0.5, 0.106], ["Si", 0.8333, 0.8333, 0.106], ["Si", 0.6667, 1.0, 0.106], ["Si", 0.8333, 0.3333, 0.106], ["Si", 0.0, 0.6667, 0.106], ["Si", 0.0, 0.1667, 0.106], ["C", 0.1667, 0.6667, 0.1193], ["C", 0.3333, 0.0, 0.1193], ["C", 0.1667, 0.1667, 0.1193], ["C", 0.3333, 0.5, 0.1193], ["C", 0.5, 0.8333, 0.1193], ["C", 0.5, 0.3333, 0.1193], ["C", 0.6667, 0.6667, 0.1193], ["C", 0.8333, 0.0, 0.1193], ["C", 0.6667, 0.1667, 0.1193], ["C", 0.8333, 0.5, 0.1193], ["C", 0.0, 0.8333, 0.1193], ["C", 0.0, 0.3333, 0.1193], ["Si", 0.1667, 0.6667, 0.159], ["Si", 0.3333, 0.0, 0.159], ["Si", 0.1667, 0.1667, 0.159], ["Si", 0.3333, 0.5, 0.159], ["Si", 0.5, 0.8333, 0.159], ["Si", 0.5, 0.3333, 0.159], ["Si", 0.6667, 0.6667, 0.159], ["Si", 0.8333, 0.0, 0.159], ["Si", 0.6667, 0.1667, 0.159], ["Si", 0.8333, 0.5, 0.159], ["Si", 0.0, 0.8333, 0.159], ["Si", 0.0, 0.3333, 0.159], ["C", 1.0, 0.5, 0.1721], ["C", 0.1667, 0.8333, 0.1721], ["C", 0.0, 0.0, 0.1721], ["C", 0.1667, 0.3333, 0.1721], ["C", 0.3333, 0.6667, 0.1721], ["C", 0.3333, 0.1667, 0.1721], ["C", 0.5, 0.5, 0.1721], ["C", 0.6667, 0.8333, 0.1721], ["C", 0.5, 1.0, 0.1721], ["C", 0.6667, 0.3333, 0.1721], ["C", 0.8333, 0.6667, 0.1721], ["C", 0.8333, 0.1667, 0.1721], ["Si", 1.0, 0.5, 0.212], ["Si", 0.1667, 0.8333, 0.212], ["Si", 0.0, 0.0, 0.212], ["Si", 0.1667, 0.3333, 0.212], ["Si", 0.3333, 0.6667, 0.212], ["Si", 0.3333, 0.1667, 0.212], ["Si", 0.5, 0.5, 0.212], ["Si", 0.6667, 0.8333, 0.212], ["Si", 0.5, 1.0, 0.212], ["Si", 0.6667, 0.3333, 0.212], ["Si", 0.8333, 0.6667, 0.212], ["Si", 0.8333, 0.1667, 0.212], ["C", 0.1667, 0.6667, 0.2253], ["C", 0.3333, 0.0, 0.2253], ["C", 0.1667, 0.1667, 0.2253], ["C", 0.3333, 0.5, 0.2253], ["C", 0.5, 0.8333, 0.2253], ["C", 0.5, 0.3333, 0.2253], ["C", 0.6667, 0.6667, 0.2253], ["C", 0.8333, 0.0, 0.2253], ["C", 0.6667, 0.1667, 0.2253], ["C", 0.8333, 0.5, 0.2253], ["C", 0.0, 0.8333, 0.2253], ["C", 0.0, 0.3333, 0.2253], ["H", 0.1667, 0.6667, 0.2478], ["H", 0.3333, 0.0, 0.2478], ["H", 0.1667, 0.1667, 0.2478], ["H", 0.3333, 0.5, 0.2478], ["H", 0.5, 0.8333, 0.2478], ["H", 0.5, 0.3333, 0.2478], ["H", 0.6667, 0.6667, 0.2478], ["H", 0.8333, 0.0, 0.2478], ["H", 0.6667, 0.1667, 0.2478], ["H", 0.8333, 0.5, 0.2478], ["H", 0.0, 0.8333, 0.2478], ["H", 0.0, 0.3333, 0.2478], ["O", 0.0069, 0.0131, 0.9645], ["Sm", 0.165, 0.217, 0.7582], ["Lu", 0.3573, 0.4341, 0.8791], ["O", 0.0441, 0.2423, 0.7239], ["N", 0.7305, 0.9343, 0.7305], ["O", 0.8702, 0.666, 0.8492], ["Sm", 0.7103, 0.6373, 0.691], ["O", 0.1453, 0.0114, 0.9036], ["Sm", 0.1602, 0.1646, 0.9353], ["O", 0.845, 0.1616, 0.675], ["O", 0.1898, 0.8625, 0.8569], ["N", 0.9618, 0.0615, 0.7832], ["N", 0.5384, 0.5365, 0.8483], ["Sm", 0.2522, 0.0464, 0.6998], ["O", 0.2885, 0.1025, 0.7519], ["O", 0.6698, 0.8419, 0.6124], ["O", 0.1523, 0.8359, 0.6108], ["Sm", 0.5044, 0.6703, 0.64], ["N", 0.0914, 0.4634, 0.6791], ["O", 0.1454, 0.3422, 0.9058], ["O", 0.3369, 0.6873, 0.967], ["O", 0.2236, 0.5704, 0.8571], ["O", 0.4932, 0.4986, 0.9654], ["Sm", 0.51, 0.9187, 0.7103], ["Lu", 0.9833, 0.8453, 0.8775], ["N", 0.4882, 0.5002, 0.6709], ["O", 0.0339, 0.9452, 0.7232], ["N", 0.6635, 0.0032, 0.8224], ["O", 0.8007, 0.3624, 0.8717], ["O", 0.9871, 0.753, 0.7783], ["Sm", 0.0895, 0.6604, 0.6931], ["O", 0.4959, 0.5039, 0.6103], ["Sm", 0.9979, 0.6872, 0.9394], ["Lu", 0.5015, 0.1937, 0.9376], ["Sm", 0.7321, 0.045, 0.7713], ["O", 0.6663, 0.333, 0.9646], ["O", 0.2711, 0.817, 0.7207], ["Sm", 0.7708, 0.2619, 0.8303], ["N", 0.4942, 0.0099, 0.6151], ["Lu", 0.8314, 0.4869, 0.6314], ["Sm", 0.4447, 0.9619, 0.815], ["O", 0.9347, 0.4882, 0.8047], ["O", 0.4974, 0.1823, 0.8349], ["O", 0.1052, 0.6163, 0.9074], ["Sm", 0.5407, 0.5609, 0.7618], ["Sm", 0.2642, 0.4071, 0.6958], ["Sm", 0.9939, 0.8606, 0.6405], ["Sm", 0.9063, 0.3208, 0.7112], ["O", 0.4001, 0.6645, 0.9103], ["Sm", 0.3469, 0.1101, 0.8755], ["O", 0.2656, 0.239, 0.852], ["O", 0.8424, 0.6717, 0.6122], ["O", 0.0083, 0.015, 0.6114], ["Lu", 0.0305, 0.709, 0.8189], ["O", 0.9036, 0.9438, 0.8518], ["N", 0.9931, 0.3058, 0.8385], ["N", 0.6568, 0.8334, 0.9609], ["O", 0.6764, 0.7583, 0.7866], ["Lu", 0.8764, 0.8584, 0.7575], ["O", 0.0139, 0.5149, 0.9645], ["O", 0.1958, 0.336, 0.6127], ["O", 0.5777, 0.3949, 0.7806], ["O", 0.1749, 0.8717, 0.6679], ["O", 0.4278, 0.9764, 0.9062], ["Lu", 0.322, 0.8428, 0.6374], ["O", 0.1639, 0.8356, 0.9657], ["Lu", 0.9127, 0.0277, 0.6991], ["O", 0.8714, 0.5987, 0.6704], ["O", 0.2371, 0.7442, 0.8026], ["Lu", 0.6562, 0.6542, 0.9407], ["Lu", 0.4405, 0.3485, 0.8199], ["O", 0.7322, 0.6153, 0.7379], ["Sm", 0.3761, 0.3085, 0.6379], ["N", 0.4803, 0.997, 0.7702], ["Lu", 0.2895, 0.7592, 0.8831], ["Sm", 0.6982, 0.4974, 0.8756], ["Sm", 0.1998, 0.5137, 0.9383], ["Lu", 0.4885, 0.8551, 0.9395], ["O", 0.824, 0.6814, 0.908], ["N", 0.4852, 0.8397, 0.6669], ["O", 0.4932, 0.1197, 0.709], ["Sm", 0.159, 0.4935, 0.8132], ["O", 0.6374, 0.3394, 0.6126], ["O", 0.8201, 0.8471, 0.6698], ["O", 0.1639, 0.3344, 0.966], ["O", 0.0161, 0.5021, 0.6128], ["Sm", 0.6941, 0.8035, 0.8302], ["Lu", 0.5241, 0.1958, 0.7512], ["Sm", 0.0429, 0.1393, 0.8272], ["O", 0.7613, 0.2716, 0.7549], ["O", 0.9722, 0.5388, 0.7303], ["Sm", 0.2281, 0.8671, 0.7606], ["O", 0.3456, 0.4349, 0.739], ["N", 0.8454, 0.1999, 0.6143], ["Sm", 0.6824, 0.0234, 0.6401], ["N", 0.4654, 0.3238, 0.9024], ["O", 0.3325, 0.1708, 0.9646], ["O", 0.5054, 0.0235, 0.966], ["Lu", 0.0207, 0.4079, 0.8781], ["O", 0.3359, 0.6748, 0.6123], ["Lu", 0.0287, 0.3118, 0.6415], ["O", 0.2552, 0.3574, 0.799], ["O", 0.823, 0.6636, 0.9667], ["N", 0.2028, 0.1942, 0.6732], ["Lu", 0.8387, 0.508, 0.764]]}, "structure_after_r2scan": {"lattice_angstrom": [[9.228, 5.328, 0.0], [-9.228, 5.328, 0.0], [0.0, 0.0, 47.509]], "sites_fractional": [["Si", 0.0113, 0.5082, 0.5771], ["Si", 0.1625, 0.8355, 0.5756], ["Si", 0.9957, 0.0013, 0.5775], ["Si", 0.1738, 0.3354, 0.5781], ["Si", 0.3383, 0.6669, 0.5765], ["Si", 0.3304, 0.1638, 0.5675], ["Si", 0.4987, 0.5018, 0.5752], ["Si", 0.6686, 0.8378, 0.5771], ["Si", 0.4958, 0.0012, 0.5791], ["Si", 0.6603, 0.3292, 0.5772], ["Si", 0.8313, 0.6617, 0.5782], ["Si", 0.837, 0.1785, 0.5799], ["C", 0.1725, 0.6729, 0.5631], ["C", 0.3317, 0.9988, 0.5623], ["C", 0.164, 0.1655, 0.5631], ["C", 0.3334, 0.4998, 0.5627], ["C", 0.5016, 0.8364, 0.5638], ["C", 0.4982, 0.3335, 0.5626], ["C", 0.6678, 0.6681, 0.5641], ["C", 0.8338, 0.0068, 0.5645], ["C", 0.6649, 0.1668, 0.5645], ["C", 0.8332, 0.4966, 0.5646], ["C", 0.9947, 0.8331, 0.5638], ["C", 0.007, 0.3378, 0.5646], ["Si", 0.1676, 0.6674, 0.5239], ["Si", 0.3334, 0.9988, 0.5227], ["Si", 0.165, 0.1662, 0.5229], ["Si", 0.3327, 0.5003, 0.5236], ["Si", 0.5008, 0.8344, 0.5244], ["Si", 0.5004, 0.3336, 0.5226], ["Si", 0.6672, 0.6677, 0.5242], ["Si", 0.8328, 0.0013, 0.5247], ["Si", 0.6671, 0.1662, 0.5248], ["Si", 0.8336, 0.4988, 0.5245], ["Si", 0.9977, 0.8325, 0.5242], ["Si", 0.0013, 0.3342, 0.5247], ["C", 0.1667, 0.5, 0.5107], ["C", 0.3333, 0.8333, 0.5107], ["C", 0.1667, 1.0, 0.5107], ["C", 0.3333, 0.3333, 0.5107], ["C", 0.5, 0.6667, 0.5107], ["C", 0.5, 0.1667, 0.5107], ["C", 0.6667, 0.5, 0.5107], ["C", 0.8333, 0.8333, 0.5107], ["C", 0.6667, 1.0, 0.5107], ["C", 0.8333, 0.3333, 0.5107], ["C", 0.0, 0.6667, 0.5107], ["C", 0.0, 0.1667, 0.5107], ["Si", 0.1667, 0.5, 0.4708], ["Si", 0.3333, 0.8333, 0.4708], ["Si", 0.1667, 1.0, 0.4708], ["Si", 0.3333, 0.3333, 0.4708], ["Si", 0.5, 0.6667, 0.4708], ["Si", 0.5, 0.1667, 0.4708], ["Si", 0.6667, 0.5, 0.4708], ["Si", 0.8333, 0.8333, 0.4708], ["Si", 0.6667, 1.0, 0.4708], ["Si", 0.8333, 0.3333, 0.4708], ["Si", 0.0, 0.6667, 0.4708], ["Si", 0.0, 0.1667, 0.4708], ["C", 0.1667, 0.6667, 0.4576], ["C", 0.3333, 0.0, 0.4576], ["C", 0.1667, 0.1667, 0.4576], ["C", 0.3333, 0.5, 0.4576], ["C", 0.5, 0.8333, 0.4576], ["C", 0.5, 0.3333, 0.4576], ["C", 0.6667, 0.6667, 0.4576], ["C", 0.8333, 0.0, 0.4576], ["C", 0.6667, 0.1667, 0.4576], ["C", 0.8333, 0.5, 0.4576], ["C", 0.0, 0.8333, 0.4576], ["C", 0.0, 0.3333, 0.4576], ["Si", 0.1667, 0.6667, 0.4178], ["Si", 0.3333, 0.0, 0.4178], ["Si", 0.1667, 0.1667, 0.4178], ["Si", 0.3333, 0.5, 0.4178], ["Si", 0.5, 0.8333, 0.4178], ["Si", 0.5, 0.3333, 0.4178], ["Si", 0.6667, 0.6667, 0.4178], ["Si", 0.8333, 0.0, 0.4178], ["Si", 0.6667, 0.1667, 0.4178], ["Si", 0.8333, 0.5, 0.4178], ["Si", 0.0, 0.8333, 0.4178], ["Si", 0.0, 0.3333, 0.4178], ["C", 1.0, 0.5, 0.4047], ["C", 0.1667, 0.8333, 0.4047], ["C", 0.0, 0.0, 0.4047], ["C", 0.1667, 0.3333, 0.4047], ["C", 0.3333, 0.6667, 0.4047], ["C", 0.3333, 0.1667, 0.4047], ["C", 0.5, 0.5, 0.4047], ["C", 0.6667, 0.8333, 0.4047], ["C", 0.5, 1.0, 0.4047], ["C", 0.6667, 0.3333, 0.4047], ["C", 0.8333, 0.6667, 0.4047], ["C", 0.8333, 0.1667, 0.4047], ["Si", 1.0, 0.5, 0.3648], ["Si", 0.1667, 0.8333, 0.3648], ["Si", 0.0, 0.0, 0.3648], ["Si", 0.1667, 0.3333, 0.3648], ["Si", 0.3333, 0.6667, 0.3648], ["Si", 0.3333, 0.1667, 0.3648], ["Si", 0.5, 0.5, 0.3648], ["Si", 0.6667, 0.8333, 0.3648], ["Si", 0.5, 1.0, 0.3648], ["Si", 0.6667, 0.3333, 0.3648], ["Si", 0.8333, 0.6667, 0.3648], ["Si", 0.8333, 0.1667, 0.3648], ["C", 0.1667, 0.6667, 0.3516], ["C", 0.3333, 0.0, 0.3516], ["C", 0.1667, 0.1667, 0.3516], ["C", 0.3333, 0.5, 0.3516], ["C", 0.5, 0.8333, 0.3516], ["C", 0.5, 0.3333, 0.3516], ["C", 0.6667, 0.6667, 0.3516], ["C", 0.8333, 0.0, 0.3516], ["C", 0.6667, 0.1667, 0.3516], ["C", 0.8333, 0.5, 0.3516], ["C", 0.0, 0.8333, 0.3516], ["C", 0.0, 0.3333, 0.3516], ["H", 0.1667, 0.6667, 0.329], ["H", 0.3333, 0.0, 0.329], ["H", 0.1667, 0.1667, 0.329], ["H", 0.3333, 0.5, 0.329], ["H", 0.5, 0.8333, 0.329], ["H", 0.5, 0.3333, 0.329], ["H", 0.6667, 0.6667, 0.329], ["H", 0.8333, 0.0, 0.329], ["H", 0.6667, 0.1667, 0.329], ["H", 0.8333, 0.5, 0.329], ["H", 0.0, 0.8333, 0.329], ["H", 0.0, 0.3333, 0.329], ["Si", 0.003, 0.5026, 0.9994], ["Si", 0.1681, 0.8349, 0.0004], ["Si", 0.9991, 0.996, 0.9995], ["Si", 0.1651, 0.3249, 0.0006], ["Si", 0.3327, 0.6693, 0.0011], ["Si", 0.3327, 0.165, 0.0007], ["Si", 0.4964, 0.497, 0.9991], ["Si", 0.6641, 0.8305, 0.9963], ["Si", 0.4993, 0.9998, 0.0001], ["Si", 0.6698, 0.338, 0.9994], ["Si", 0.8322, 0.666, 0.0007], ["Si", 0.833, 0.1652, 0.0071], ["C", 0.1663, 0.667, 0.014], ["C", 0.335, 0.0006, 0.0137], ["C", 0.1656, 0.162, 0.0139], ["C", 0.3302, 0.4981, 0.0127], ["C", 0.5018, 0.8349, 0.0129], ["C", 0.5004, 0.3328, 0.013], ["C", 0.6644, 0.6657, 0.0126], ["C", 0.8314, 0.997, 0.0124], ["C", 0.6667, 0.168, 0.013], ["C", 0.8356, 0.5002, 0.0131], ["C", 0.9992, 0.8319, 0.0136], ["C", 0.0005, 0.3333, 0.013], ["Si", 0.1662, 0.667, 0.0531], ["Si", 0.3333, 0.9996, 0.053], ["Si", 0.1669, 0.1655, 0.0532], ["Si", 0.3332, 0.4995, 0.0527], ["Si", 0.5004, 0.8333, 0.0526], ["Si", 0.5003, 0.3338, 0.0527], ["Si", 0.6656, 0.6665, 0.0523], ["Si", 0.8325, 0.9983, 0.0532], ["Si", 0.6659, 0.1668, 0.0536], ["Si", 0.8338, 0.5005, 0.0528], ["Si", 0.0001, 0.8331, 0.0529], ["Si", 0.0006, 0.3341, 0.0536], ["C", 0.1667, 0.5, 0.0661], ["C", 0.3333, 0.8333, 0.0661], ["C", 0.1667, 1.0, 0.0661], ["C", 0.3333, 0.3333, 0.0661], ["C", 0.5, 0.6667, 0.0661], ["C", 0.5, 0.1667, 0.0661], ["C", 0.6667, 0.5, 0.0661], ["C", 0.8333, 0.8333, 0.0661], ["C", 0.6667, 1.0, 0.0661], ["C", 0.8333, 0.3333, 0.0661], ["C", 0.0, 0.6667, 0.0661], ["C", 0.0, 0.1667, 0.0661], ["Si", 0.1667, 0.5, 0.106], ["Si", 0.3333, 0.8333, 0.106], ["Si", 0.1667, 1.0, 0.106], ["Si", 0.3333, 0.3333, 0.106], ["Si", 0.5, 0.6667, 0.106], ["Si", 0.5, 0.1667, 0.106], ["Si", 0.6667, 0.5, 0.106], ["Si", 0.8333, 0.8333, 0.106], ["Si", 0.6667, 1.0, 0.106], ["Si", 0.8333, 0.3333, 0.106], ["Si", 0.0, 0.6667, 0.106], ["Si", 0.0, 0.1667, 0.106], ["C", 0.1667, 0.6667, 0.1193], ["C", 0.3333, 0.0, 0.1193], ["C", 0.1667, 0.1667, 0.1193], ["C", 0.3333, 0.5, 0.1193], ["C", 0.5, 0.8333, 0.1193], ["C", 0.5, 0.3333, 0.1193], ["C", 0.6667, 0.6667, 0.1193], ["C", 0.8333, 0.0, 0.1193], ["C", 0.6667, 0.1667, 0.1193], ["C", 0.8333, 0.5, 0.1193], ["C", 0.0, 0.8333, 0.1193], ["C", 0.0, 0.3333, 0.1193], ["Si", 0.1667, 0.6667, 0.159], ["Si", 0.3333, 0.0, 0.159], ["Si", 0.1667, 0.1667, 0.159], ["Si", 0.3333, 0.5, 0.159], ["Si", 0.5, 0.8333, 0.159], ["Si", 0.5, 0.3333, 0.159], ["Si", 0.6667, 0.6667, 0.159], ["Si", 0.8333, 0.0, 0.159], ["Si", 0.6667, 0.1667, 0.159], ["Si", 0.8333, 0.5, 0.159], ["Si", 0.0, 0.8333, 0.159], ["Si", 0.0, 0.3333, 0.159], ["C", 1.0, 0.5, 0.1721], ["C", 0.1667, 0.8333, 0.1721], ["C", 0.0, 0.0, 0.1721], ["C", 0.1667, 0.3333, 0.1721], ["C", 0.3333, 0.6667, 0.1721], ["C", 0.3333, 0.1667, 0.1721], ["C", 0.5, 0.5, 0.1721], ["C", 0.6667, 0.8333, 0.1721], ["C", 0.5, 1.0, 0.1721], ["C", 0.6667, 0.3333, 0.1721], ["C", 0.8333, 0.6667, 0.1721], ["C", 0.8333, 0.1667, 0.1721], ["Si", 1.0, 0.5, 0.212], ["Si", 0.1667, 0.8333, 0.212], ["Si", 0.0, 0.0, 0.212], ["Si", 0.1667, 0.3333, 0.212], ["Si", 0.3333, 0.6667, 0.212], ["Si", 0.3333, 0.1667, 0.212], ["Si", 0.5, 0.5, 0.212], ["Si", 0.6667, 0.8333, 0.212], ["Si", 0.5, 1.0, 0.212], ["Si", 0.6667, 0.3333, 0.212], ["Si", 0.8333, 0.6667, 0.212], ["Si", 0.8333, 0.1667, 0.212], ["C", 0.1667, 0.6667, 0.2253], ["C", 0.3333, 0.0, 0.2253], ["C", 0.1667, 0.1667, 0.2253], ["C", 0.3333, 0.5, 0.2253], ["C", 0.5, 0.8333, 0.2253], ["C", 0.5, 0.3333, 0.2253], ["C", 0.6667, 0.6667, 0.2253], ["C", 0.8333, 0.0, 0.2253], ["C", 0.6667, 0.1667, 0.2253], ["C", 0.8333, 0.5, 0.2253], ["C", 0.0, 0.8333, 0.2253], ["C", 0.0, 0.3333, 0.2253], ["H", 0.1667, 0.6667, 0.2478], ["H", 0.3333, 0.0, 0.2478], ["H", 0.1667, 0.1667, 0.2478], ["H", 0.3333, 0.5, 0.2478], ["H", 0.5, 0.8333, 0.2478], ["H", 0.5, 0.3333, 0.2478], ["H", 0.6667, 0.6667, 0.2478], ["H", 0.8333, 0.0, 0.2478], ["H", 0.6667, 0.1667, 0.2478], ["H", 0.8333, 0.5, 0.2478], ["H", 0.0, 0.8333, 0.2478], ["H", 0.0, 0.3333, 0.2478], ["O", 0.9928, 0.9903, 0.9658], ["Sm", 0.1488, 0.1416, 0.7574], ["Lu", 0.3406, 0.3771, 0.878], ["O", 0.0197, 0.1622, 0.7227], ["N", 0.7122, 0.8516, 0.7308], ["O", 0.8466, 0.6139, 0.8471], ["Sm", 0.6979, 0.5523, 0.6927], ["O", 0.1217, 0.9275, 0.9079], ["Sm", 0.1488, 0.1212, 0.9347], ["O", 0.8238, 0.0785, 0.6751], ["O", 0.1744, 0.8007, 0.8552], ["N", 0.95, 0.9838, 0.7845], ["N", 0.5217, 0.4712, 0.8475], ["Sm", 0.2432, 0.9801, 0.698], ["O", 0.2786, 0.0324, 0.7494], ["O", 0.6725, 0.841, 0.6116], ["O", 0.1596, 0.8474, 0.6094], ["Sm", 0.5347, 0.6525, 0.6422], ["N", 0.0715, 0.3785, 0.6756], ["O", 0.1375, 0.2969, 0.906], ["O", 0.332, 0.6803, 0.9668], ["O", 0.2243, 0.5093, 0.8577], ["O", 0.4889, 0.4908, 0.9649], ["Sm", 0.5072, 0.8623, 0.7094], ["Lu", 0.971, 0.7837, 0.8768], ["N", 0.479, 0.4358, 0.6688], ["O", 0.0153, 0.8681, 0.7231], ["N", 0.6457, 0.9339, 0.8237], ["O", 0.7931, 0.3077, 0.8731], ["O", 0.9668, 0.6781, 0.7794], ["Sm", 0.0827, 0.5864, 0.6911], ["O", 0.4917, 0.4855, 0.609], ["Sm", 0.0126, 0.6884, 0.938], ["Lu", 0.5037, 0.1883, 0.9414], ["Sm", 0.7151, 0.9666, 0.7731], ["O", 0.6718, 0.3356, 0.9652], ["O", 0.266, 0.7571, 0.7184], ["Sm", 0.7541, 0.1974, 0.8308], ["N", 0.4688, 0.996, 0.6142], ["Lu", 0.8403, 0.4146, 0.6319], ["Sm", 0.4219, 0.8912, 0.8168], ["O", 0.9192, 0.4191, 0.8055], ["O", 0.4865, 0.121, 0.8372], ["O", 0.0975, 0.5733, 0.9057], ["Sm", 0.5147, 0.4843, 0.7648], ["Sm", 0.2483, 0.3334, 0.6933], ["Sm", 0.9891, 0.8384, 0.6397], ["Sm", 0.8806, 0.2481, 0.71], ["O", 0.4078, 0.6366, 0.9113], ["Sm", 0.3376, 0.0473, 0.8777], ["O", 0.2528, 0.1798, 0.8528], ["O", 0.8335, 0.6491, 0.6125], ["O", 0.9989, 0.0143, 0.6119], ["Lu", 0.0134, 0.6374, 0.8194], ["O", 0.8853, 0.8903, 0.8572], ["N", 0.9845, 0.246, 0.8397], ["N", 0.6593, 0.8255, 0.9605], ["O", 0.6599, 0.6985, 0.7866], ["Lu", 0.8564, 0.779, 0.7582], ["O", 0.0181, 0.5069, 0.9651], ["O", 0.1949, 0.3173, 0.6118], ["O", 0.5659, 0.3175, 0.7825], ["O", 0.1475, 0.798, 0.6662], ["O", 0.4175, 0.9162, 0.903], ["Lu", 0.3029, 0.7988, 0.6343], ["O", 0.1724, 0.8396, 0.9666], ["Lu", 0.885, 0.945, 0.7], ["O", 0.8459, 0.4911, 0.6731], ["O", 0.2185, 0.6682, 0.8024], ["Lu", 0.6571, 0.6449, 0.9406], ["Lu", 0.4296, 0.2795, 0.8209], ["O", 0.7169, 0.5374, 0.741], ["Sm", 0.401, 0.2783, 0.6335], ["N", 0.4631, 0.9277, 0.7711], ["Lu", 0.2854, 0.7033, 0.882], ["Sm", 0.6822, 0.4389, 0.8777], ["Sm", 0.2026, 0.487, 0.9392], ["Lu", 0.4867, 0.8369, 0.9392], ["O", 0.8068, 0.6387, 0.9073], ["N", 0.4682, 0.8038, 0.6641], ["O", 0.5013, 0.074, 0.7086], ["Sm", 0.1553, 0.4293, 0.8125], ["O", 0.6359, 0.3272, 0.6116], ["O", 0.7823, 0.7613, 0.6693], ["O", 0.1522, 0.3028, 0.9667], ["O", 0.0314, 0.532, 0.611], ["Sm", 0.6827, 0.7292, 0.8322], ["Lu", 0.5126, 0.1288, 0.7523], ["Sm", 0.0278, 0.0696, 0.8292], ["O", 0.7492, 0.2032, 0.7556], ["O", 0.9742, 0.4771, 0.732], ["Sm", 0.2074, 0.7915, 0.7595], ["O", 0.3331, 0.3641, 0.7367], ["N", 0.8462, 0.2073, 0.6157], ["Sm", 0.6566, 0.0065, 0.6391], ["N", 0.4468, 0.2707, 0.9032], ["O", 0.3314, 0.1628, 0.966], ["O", 0.5065, 0.0127, 0.9654], ["Lu", 0.0136, 0.3566, 0.8786], ["O", 0.3478, 0.658, 0.6106], ["Lu", 0.0224, 0.2072, 0.6418], ["O", 0.2647, 0.3012, 0.7967], ["O", 0.8282, 0.6595, 0.9662], ["N", 0.1711, 0.114, 0.6685], ["Lu", 0.8277, 0.4369, 0.7646]]}, "definitions": "The barrier for holes is the channel's valence edge less the insulator's, and that for electrons is the insulator's conduction edge less the channel's. By our own rule, the glass's valence edge passes over one filled level for every 20 anions, which in oxides usually puts it 0.2 to 0.7 eV under the highest, and with nitrogen can put it further. Its conduction edge passes over up to as many empty levels that are spread over fewer than ten atoms.", "run_times": ["r²SCAN and HSE06 on the channel's crystal in our DFT code (8 atoms): 8 s on 16 vCPUs (Intel Xeon).", "melt, quench and vibrations of the glass with PET-MAD, 6 runs (99 atoms): 1,732 to 2,058 s each on 4 vCPUs (AMD EPYC).", "r²SCAN relaxation of the glass in our DFT code, 6 runs (99 atoms): 402 to 1,537 s each on 16 vCPUs (Intel Xeon).", "levels of the glass in our DFT code, once with HSE06 and twice with dielectric-dependent PBE0, 6 runs (99 atoms): 718 to 1,061 s each on 16 vCPUs (Intel Xeon).", "melt and quench of the insulator on the channel with PET-MAD, 10 runs (273 atoms): 756 to 3,607 s each on 16 vCPUs (AMD EPYC, Intel Xeon).", "r²SCAN relaxation of the stack in our DFT code, 10 runs (369 atoms): 290 to 799 s each on 16 vCPUs (Intel Xeon)."]}